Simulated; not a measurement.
{"formula": "VIr4Ga3", "space_group": "I4/mmm", "property": "Mössbauer parameters", "of": {"nucleus": "193Ir"}, "method": {"name": "r²SCAN", "program": "dft", "known_error": "These runs use the DFT code's usual PAW data, as the ground state did."}, "notes": ["The hyperfine field rests on the calculated magnetic order, leaves out its orbital and dipolar parts, which can be as large, and isn't given as a value. It has hardly been tested at this nucleus, and may be several times off.", "Spin–orbit coupling is left out, which can move the gradients at and beside Ir. In our tests it moved some heavy elements' by next to nothing, and Bi's in Bi₂Se₃ by over half.", "The gradients are those of the magnetic state, whose order, uneven filling of the orbitals or slight distortion can give a site a gradient or an asymmetry that the structure's symmetry forbids."], "caution": "The crystal's structure or ground state is in some doubt; see the notes after the results.", "values": {"sites": {"Ir": {"isomer_shift_mm_per_s": -0.36, "quadrupole_splitting_mm_per_s": 2.32, "Vzz_1e21_V_per_m2": 14.3, "asymmetry": 0.56, "Vzz_axis": "along c", "contact_hyperfine_field_T": null}}}, "structure": {"cell": {"a": 4.024, "c": 13.728}, "sites": [["V", "2a", 0, 0, 0], ["Ir", "8g", 0, 0.5, 0.1228], ["Ga", "2b", 0, 0, 0.5], ["Ga", "4e", 0, 0, 0.2522]], "relaxed_in": "r²SCAN", "starting_structure": "a calculated one from the Alexandria database"}, "ground_state": {"method": "r²SCAN", "program": "dft", "energy_above_hull_meV_per_atom": 52, "magnetic_order": "ferromagnetic", "kind_of_order_is_decided_in_this_method": false}, "notes_on_the_results": {"notes": ["The parameters are for atoms at rest. Velocities are for the γ ray of 73 keV. The splitting has the sign of eQVzz, for the ground level's tabulated quadrupole moment Q of +751 mb (Stone, IAEA, INDC(NDS)-0833, 2021).", "At Ir the calculation gives a contact hyperfine field of −4.2 T, counted as positive along the crystal's net spin moment.", "By Löwdin's projections in the DFT code, Ir's d orbitals hold 8.09 electrons, and dxy + dx²−y² − (dxz + dyz)/2 − dz² is −0.11, with z along the axis of Vzz. These counts move charge from anions to cations, so they compare only between sites with like neighbours, and to about 0.03 electron. A positive imbalance makes Vzz more positive, but uneven p orbitals, which aren't counted, often outweigh it.", "The isomer shift is against Ir metal, from the density at the nucleus by a straight line that is fitted to the measured shifts of 7 sites. So few sites make the known error itself unsure, and five of them are complex ions, which we calculated in salts of our own choice.", "The remaining notes are on the crystal's structure and ground state.", "The magnetic order is undecided, since the lowest states are too close to rank with confidence. DFT often gives a metal weak moments that the real one lacks, so this one's may not be real.", "Spin–orbit coupling takes the ground state's largest spin moment from 0.35 to 0.24 μB."]}, "run_times": {"this_property": ["r²SCAN single point with electric field gradients (8 atoms, 3,888 k-points, spin-polarised): 96 s on 16 vCPUs (Intel Xeon).", "r²SCAN single point with electric field gradients on a coarser k-mesh as a check (8 atoms, 1,728 k-points, spin-polarised): 4.2 min on 4 vCPUs (Intel Xeon).", "r²SCAN single point (8 atoms, 784 k-points, spin-polarised): 64 s on 4 vCPUs (AMD EPYC).", "Together these used 46 vCPU-minutes."]}}